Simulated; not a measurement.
{"formula": "YAgTe2", "space_group": "P-42_1m", "property": "band gap", "method": {"name": "HSE06, without phonons or spin–orbit coupling, but for the values that name the coupling", "program": "dft", "known_error": "In our tests on 80 compounds of Cu or Ag, HSE06 missed the measured gap by 0.35 eV on average, and was usually too narrow."}, "notes": ["HSE06's band edges were sought on its k-mesh, at points where the ground state's bands lie at or near their edges, and where its own levels pointed to a narrower gap. So a place that symmetry doesn't fix is usually taken from those bands, and is only rough.", "The change that spin–orbit coupling makes to the gap is from HSE06 made self-consistent with it.", "Coordinates of k are in the reciprocal axes of the conventional cell."], "caution": "The crystal's structure or ground state is in some doubt; see the notes after the results.", "values": {"band_gap_eV": 1.45, "gap_type": "indirect", "valence_top_at": "Γ", "conduction_bottom_at": "near k = (0, 0, 0.04)", "least_direct_gap_eV": 1.49, "least_direct_gap_at": "near k = (0, 0, 0.04)", "band_gap_with_spin_orbit_eV": 1.38, "least_direct_gap_with_spin_orbit_eV": 1.41}, "structure": {"cell": {"a": 7.112, "c": 4.634}, "sites": [["Ag", "2a", 0, 0, 0], ["Y", "2c", 0, 0.5, 0.2], ["Te", "4e", 0.2026, 0.7026, 0.7127]], "relaxed_in": "r²SCAN+rVV10", "starting_structure": "a calculated one from the Materials Project"}, "ground_state": {"method": "r²SCAN+rVV10", "program": "dft", "energy_above_hull_meV_per_atom": 2, "band_gap_eV": 1.07, "band_gap_with_spin_orbit_eV": 1.03, "magnetic_order": "none"}, "notes_on_the_results": {"notes": ["At their nearest, the two edges' k-points lie 0.06 Å⁻¹ apart.", "The remaining notes are on the crystal's structure and ground state.", "Only estimates put some other structures of this formula higher, so one may still be lower. They rest on stored DFT results in the DFT code's r²SCAN, shifted by a fit to the scale of the DFT code's r²SCAN+rVV10. Only the shift depends on structures that a learned potential relaxed."]}, "run_times": {"this_property": ["HSE06 single point with band energies, 2 runs (8 atoms): 13 s (16 k-points, bands at 1 k-point) and 81 s (64 k-points, bands at 2 k-points) on 16 vCPUs (AMD EPYC).", "HSE06+SOC single point with band energies (8 atoms, 16 k-points, bands at 1 k-point): 73 s on 16 vCPUs (AMD EPYC).", "Together these used 45 vCPU-minutes."]}}